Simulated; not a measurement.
{"formula": "CuAuF6", "space_group": "P2_1/c", "property": "relaxed structure and formation energy", "method": {"name": "r²SCAN+U (U = 3 eV on Cu)", "program": "our DFT code", "known_error": "On oxides, oxysalts and halides of mono- and divalent Cu in our tests, each left out of the fit of its elements' energies, it missed measured formation enthalpies by 0.02 eV per atom on average. Its competing phases and elements may have used any of our builds. Put on one zero, their energies agreed within 0.13 meV per atom in nine of ten, but about one magnetic run in fifty ended in another state."}, "notes": ["A learned potential took the relaxation's first steps, and DFT finished it. No distortion of lower symmetry was looked for, except any that an order of spins or orbitals brings, so the crystal may be unstable against one.", "The values with spin–orbit coupling rest on a further run, with no atom moved and the spins started along c. All the others leave it out. In our tests on six compounds, our DFT code and VASP differed by 0.01 eV per atom on average in the coupling's effect on the formation energy.", "The hull is built from a list of measured and predicted phases of these elements, in the same method. Most of those were relaxed by a learned potential and then loosely by DFT, which in a few left the potential's cell as it was.", "The energies of the metals with a U, and of O₂, F₂ and Cl₂, each have a shift that is fitted to measured formation enthalpies.", "A label such as F1 counts that element's sites, in the structure's order.", "The formation energy is relative to Cu's fitted energy, fcc Au and F₂'s fitted energy.", "r²SCAN+U can choose the wrong magnetic order, or give one to a crystal that really has none.", "Where Cu is beyond divalent, the gap and the moments can be false: r²SCAN with a U gave both to LaCuO₃, whose films are paramagnetic metals (Wang et al., arXiv:2504.07369, 2025)."], "caution": "Some of these results are doubtful; see the notes after them.", "structure": {"cell": {"a": 5.208, "b": 5.378, "c": 9.383, "beta": 125.91}, "sites": [["Cu", "2a", 0, 0, 0], ["Au", "2d", 0.5, 0, 0.5], ["F", "4e", 0.1333, 0.046, 0.2582], ["F", "4e", 0.2252, 0.7064, 0.0634], ["F", "4e", 0.3971, 0.1902, 0.0637]], "relaxed_in": "r²SCAN+U (U = 3 eV on Cu)", "before_relaxation": {"source": "a calculated one from the Alexandria database", "space_group": "P2_1/c", "cell": {"a": 5.376, "b": 5.568, "c": 9.436, "beta": 124.66}, "sites": [["Cu", "2a", 0, 0, 0], ["Au", "2d", 0.5, 0, 0.5], ["F", "4e", 0.1494, 0.0169, 0.2436], ["F", "4e", 0.2417, 0.7083, 0.0475], ["F", "4e", 0.3424, 0.1977, 0.0471]]}}, "values": {"formation_energy_eV_per_atom": -1.358, "energy_above_hull_meV_per_atom": 34, "band_gap_eV": 1.0, "gap_is_direct": false, "least_direct_gap_eV": 1.08, "density_g_per_cm3": 5.84, "volume_Å3_per_atom": 13.3, "magnetic_order": "ferrimagnetic", "kind_of_order_is_decided_in_this_method": true, "net_moment_μB_per_formula_unit": 0.0, "formation_energy_with_spin_orbit_eV_per_atom": -1.382, "band_gap_with_spin_orbit_eV": 0.97, "dimensions_of_bonding": 3, "is_polar": false, "nearest_neighbours_Å": {"Cu–F": 1.85, "Au–F": 1.94}, "neighbours": {"Cu": "6 F (2 at 1.85, 2 at 2.06 and 2 at 2.11 Å) [CuF₆ octahedron, uneven bonds]", "Au": "6 F (2 at 1.94, 2 at 1.95 and 2 at 2.15 Å)", "F1": "1 Au at 1.94 Å and 1 Cu at 2.11 Å (Au–F–Cu 140°)", "F2": "1 Cu at 1.85 Å and 1 Au at 2.15 Å (Cu–F–Au 139°)", "F3": "1 Au at 1.95 Å and 1 Cu at 2.06 Å (Au–F–Cu 138°)"}, "shortest_distances_of_other_pairs_Å": {"Cu–Au": 3.74}, "lowest_mixture_of_other_formulas": [{"formula": "CuAuF5", "space_group": "P-1", "share_of_atoms": 0.525, "formation_energy_eV_per_atom": -1.494, "structure_is_from": "the Materials Project"}, {"formula": "CuAu2F12", "space_group": "C2/c", "share_of_atoms": 0.375, "formation_energy_eV_per_atom": -1.201, "structure_is_by_analogy": true}, {"formula": "CuF3", "space_group": "R-3c", "share_of_atoms": 0.1, "formation_energy_eV_per_atom": -1.573, "structure_is_from": "our own calculations"}], "energy_above_that_mixture_meV_per_atom": 34}, "notes_on_the_results": {"notes": ["Through its 6 F, Cu shares corners with 6 Au. Through its 6 F, Au shares corners with 6 Cu.", "Another structure of this formula, one from OQMD in space group P-1, lies 6 meV per atom below the crystal. That structure has a formation energy of −1.364 eV per atom and 12.8 Å³ per atom, and is listed with 8 atoms in its primitive cell. On its own mesh of k-points, that structure's gap is 0.9 eV in r²SCAN+U (a full calculation may find another magnetic order, and a gap that differs by about 1 eV).", "Occupations of the d shells' natural orbitals, out of 1 for each spin, with U = 3 eV on Cu: Cu, majority 1.00, 0.99 × 2, 0.98, 0.97 and minority 1.00, 0.99 × 2, 0.97, 0.23.", "The electrons with a U may settle in several states, and this is the lowest that a search found in this cell.", "The band gap is indirect, from a point near k = (0.42, 0, −0.53) to Γ. Both edges of the gap belong to the spin of the negative moments. The least direct gap within one spin lies at Γ. Here k is in the reciprocal axes of the conventional cell.", "The crystal has moments on Au, which has no U, and in our tests on such compounds the gap in r²SCAN+U was typically a third of HSE06's."]}, "run_times": {"relaxation_and_ground_state": ["The learned potential PET-MAD, first guess at the structure, which DFT may not use (16 atoms): 11 s on 4 vCPUs (AMD EPYC).", "Our DFT code, r²SCAN+U single point (16 atoms, 36 k-points, spin-polarised): 51 s on 4 vCPUs (AMD EPYC).", "Our DFT code, r²SCAN+U single point, 6 runs (spin-polarised, light settings): from 11 s (16 atoms, 48 k-points) to 23 s (32 atoms, 3×3×3 k-mesh) on 16 vCPUs (AMD EPYC), summing to 1.7 min.", "Our DFT code, r²SCAN+U search for the lowest filling of the orbitals, 2 runs (16 atoms, 12 k-points, spin-polarised, light settings): 14 to 16 s each on 4 vCPUs (AMD EPYC).", "Our DFT code, r²SCAN+U single point, 9 runs (16 atoms): from 8 s (48 k-points, light settings) to 20 s (64 k-points, spin-polarised, light settings) on 4 vCPUs (AMD EPYC), summing to 2.1 min.", "Our DFT code, r²SCAN+U single point, 13 runs (spin-polarised): from 9 s (16 atoms, 48 k-points, light settings) to 40 s (32 atoms, 100 k-points) on 16 vCPUs (AMD EPYC), summing to 3.5 min.", "Our DFT code, r²SCAN+U relaxation (16 atoms, 90 k-points, spin-polarised, 13 steps): 31 s on 16 vCPUs (AMD EPYC).", "Our DFT code, r²SCAN+U single point with band energies, 2 runs (16 atoms, 200 k-points, spin-polarised): 17 s (bands at 21 k-points) and 24 s (bands at 104 k-points) on 16 vCPUs (AMD EPYC).", "Our DFT code, r²SCAN+U single point with band energies (16 atoms, 36 k-points, bands at 17 k-points, spin-polarised): 21 s on 4 vCPUs (AMD EPYC).", "Our DFT code, r²SCAN+U+SOC single point with band energies (16 atoms, 36 k-points, bands at 17 k-points): 20 s on 16 vCPUs (AMD EPYC).", "Together these used 2.1 vCPU-hours."]}}